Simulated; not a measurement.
{"material": "amorphous SiO₂/largely crystalline HfO₂ with an oxide layer of 75% Tb and 25% Y", "family": "dipole layers between amorphous silica and largely crystalline hafnia", "design": {"dopant": "Tb", "codopant": "Y", "share": 25}, "added_cations_1e14_per_cm2": {"Tb": 5.44, "Y": 1.81}, "method": "Learned potentials made this structure. NEP89 quenched the two films, and PET-MAD relaxed them, and then, with every mass set to 25 u, melted the middle of the stack at 5000 K, held it at 3200 K for 4.5 ps, cooled it to 1400 K in 9 ps and then to 100 K, and relaxed it. r²SCAN in our DFT code at 500 eV (PAW, Γ point, dipole correction) then relaxed it for up to 12 steps, towards 0.12 eV/Å. Atoms tagged 0 stayed where the potentials put them, and those tagged 2 moved as one body. The undoped stacks' and crystalline oxides' values were calculated beforehand in our DFT code, with the same PAW files. A threshold shift is the vacuum step of a blank, which is the same stack with a layer of HfO₂, less this stack's. The learned potential is poor for open 4f shells, so it melted Y in place of Tb, and only the DFT relaxation tells the two apart. There Tb is trivalent, with its 4f electrons held in the core, so their levels are left out of the gap.", "check_against_measurements": "This method missed its check: for six elements, differences between mean shifts were 0.32 V off, where 0.25 was allowed and predicting no change gives 0.44. That supports a large change's direction, and not its size. The other quantities are unchecked. No measured shift was compared for Tb. Measured with Y alone, in other stacks: −0.14 V for 0.1 nm of its oxide, and −0.22 V for 0.7 nm (Zheng et al., IEEE Transactions on Electron Devices, 2022).", "limits": "There is no silicon channel, gate metal or fixed charge, and the layer was put at the interface by hand. The potentials have no explicit long-range electrostatics. PET-MAD's energies favour large dipoles more than r²SCAN's do, so it probably exaggerates differences between layers. The slab's free faces can set its gap. The melt's height is fixed by an assumed volume for each oxide, which the added thickness mostly repeats.", "note": "This is one small glass. Its step scatters from glass to glass by 0.6 to 1.2 V, depending on the layer, so only the mean of many is a prediction. A state's shares are as our DFT code divides it among the atoms, and another division would give other shares.", "caution": "Some of these results are doubtful; see the notes after them.", "zero_of_the_shifts": "The blank only adds HfO₂ to HfO₂, which should shift nothing, yet its vacuum step lies 0.26 ± 0.05 V from that of the stack with no layer, for an unknown cause. So the zero of these shifts is unsure by about that much, and those from the blank were mostly more negative than the measured ones.", "threshold_shift_of_all_cells_V": {"mean": -0.45, "standard_error": 0.07, "cells": 126, "mean_from_the_stack_with_no_layer": -0.193}, "r2SCAN": {"vacuum_step_hafnia_less_silica_eV": -0.873, "slab_gap_eV": 3.847, "highest_filled_state_shares": {"O": 0.95, "Si": 0.02, "Hf": 0.0, "Y": 0.0, "Tb": 0.02}, "lowest_empty_state_shares": {"O": 0.39, "Si": 0.0, "Hf": 0.6, "Y": 0.0, "Tb": 0.0}, "threshold_shift_V": -0.711, "largest_force_left_eV_per_angstrom": 0.087, "dopants": {"Tb": {"effective_coordination_number": 5.67, "oxygen_bond_angstrom": 2.286, "share_of_its_oxygens_on_Si": 0.39, "share_of_its_oxygens_on_Hf": 0.68}, "Y": {"effective_coordination_number": 5.23, "oxygen_bond_angstrom": 2.25, "share_of_its_oxygens_on_Si": 0.45, "share_of_its_oxygens_on_Hf": 0.55}}, "Si_O_Si_bridges": 42, "oxygens_on_one_Si": 12, "O_O_bonds": 0}, "structure_from_the_learned_potentials": {"cell_angstrom": [10.5, 10.5, 29.0], "elements": "O O Si O O O O Si O O O Si O O O Si O Si Si O O O O O O O Si O Si Si O O O Si O O Si O Si O Si O O O O Si O O Si O Si O O O O Si O O Si O O Si Si O O Si Si O Si Si O O O Hf O Hf O Hf Hf Hf Hf Hf O O O O O Hf O O O O O O O Hf O Hf O Hf O Hf O O Hf O Hf O Hf O O O Hf O O O O Hf O O O O O Hf O Hf Hf O O O Hf O Hf O O O O Hf O Hf O O O O O Y O O O Tb O O Tb O Tb Y O Tb Tb Tb O O O O", "tags": "01110110011110011111010011011001010100000110011000001100011110110000110111122212122222121112121122212221112212111122212212121121121111112222212111111111111111111111", "positions_angstrom": [[8.967, 6.445, 8.134], [0.658, 10.208, 15.75], [1.587, 3.203, 11.63], [4.746, 6.981, 9.578], [9.405, 0.626, 8.02], [6.641, 5.042, 11.263], [9.396, 4.68, 10.294], [9.169, 3.607, 6.265], [5.308, 5.463, 5.306], [4.415, 3.544, 14.589], [8.905, 6.22, 12.255], [7.42, 6.423, 11.498], [3.977, 8.036, 11.874], [7.286, 8.563, 7.897], [1.901, 3.538, 7.547], [3.983, 2.031, 14.951], [7.306, 0.524, 9.454], [2.052, 4.35, 8.901], [8.898, 0.102, 9.464], [3.101, 9.286, 9.666], [4.008, 9.13, 7.386], [3.652, 4.7, 9.135], [6.119, 5.39, 7.738], [0.86, 5.498, 8.807], [5.601, 9.328, 10.322], [8.956, 3.705, 12.966], [3.455, 10.267, 8.382], [9.403, 0.961, 13.599], [4.301, 8.368, 10.316], [6.698, 5.622, 6.187], [3.082, 10.198, 5.224], [6.82, 2.288, 13.229], [2.336, 0.606, 7.558], [10.291, 0.66, 12.286], [7.866, 4.524, 5.84], [0.87, 1.889, 12.105], [9.377, 0.523, 6.393], [7.292, 7.122, 5.831], [1.704, 3.716, 5.944], [3.676, 7.601, 5.091], [1.979, 0.696, 5.963], [1.925, 6.912, 14.116], [6.498, 7.312, 12.548], [3.804, 6.419, 7.271], [4.608, 0.813, 8.904], [5.976, 0.912, 12.916], [9.489, 0.715, 10.817], [8.884, 2.026, 5.94], [8.414, 7.812, 8.808], [9.402, 3.874, 7.85], [4.685, 5.792, 8.462], [0.396, 0.261, 5.815], [1.625, 3.305, 10.035], [4.649, 1.049, 13.827], [2.661, 4.949, 5.381], [9.754, 5.168, 8.755], [0.123, 4.007, 5.582], [3.039, 3.457, 12.25], [7.811, 3.326, 14.077], [4.347, 5.693, 12.988], [7.67, 7.244, 10.142], [7.172, 8.71, 6.263], [9.594, 4.772, 11.924], [5.565, 1.285, 11.343], [8.358, 9.813, 5.894], [4.127, 9.036, 5.77], [3.829, 6.07, 5.688], [2.122, 2.226, 5.387], [4.875, 7.213, 12.94], [5.797, 0.385, 9.972], [5.762, 9.239, 5.597], [9.339, 9.009, 9.356], [3.896, 1.626, 19.587], [6.95, 8.676, 14.63], [1.891, 4.39, 18.253], [3.809, 9.453, 22.374], [0.308, 5.572, 23.854], [2.056, 1.617, 23.478], [2.344, 0.322, 16.492], [7.305, 4.209, 22.384], [5.443, 5.636, 19.708], [2.058, 6.869, 23.482], [9.047, 5.62, 21.903], [7.309, 8.017, 23.909], [9.045, 0.369, 21.891], [0.307, 8.015, 23.905], [0.205, 9.753, 20.188], [0.307, 4.206, 22.38], [7.344, 9.77, 20.242], [8.854, 8.784, 14.53], [8.463, 7.26, 18.742], [5.56, 8.339, 22.094], [4.986, 7.662, 14.485], [2.056, 5.618, 21.899], [0.316, 4.383, 20.288], [2.456, 7.282, 16.055], [7.305, 2.764, 23.907], [7.307, 9.455, 22.375], [9.054, 3.093, 22.091], [9.137, 5.727, 19.78], [9.056, 8.339, 22.091], [0.306, 9.454, 22.376], [7.302, 0.322, 23.849], [0.289, 1.742, 20.064], [7.147, 8.558, 17.789], [3.387, 9.023, 16.406], [9.053, 1.619, 23.477], [5.555, 3.093, 22.093], [3.863, 8.434, 18.725], [5.558, 5.621, 21.901], [5.648, 4.44, 17.83], [3.771, 9.698, 20.312], [0.318, 3.123, 18.619], [4.32, 1.633, 16.509], [3.808, 0.319, 23.848], [2.059, 3.09, 22.088], [0.307, 2.762, 23.9], [9.027, 0.484, 19.641], [5.554, 0.37, 21.889], [3.808, 8.014, 23.905], [7.274, 4.79, 20.177], [2.057, 8.34, 22.09], [2.086, 9.746, 18.367], [5.559, 6.868, 23.487], [7.065, 9.944, 16.128], [5.616, 0.511, 19.821], [5.555, 1.615, 23.478], [6.998, 7.296, 16.201], [3.871, 4.402, 20.103], [0.299, 0.322, 23.847], [2.019, 0.608, 19.814], [9.271, 4.45, 18.201], [2.089, 5.79, 19.748], [1.819, 1.766, 17.933], [2.395, 7.097, 18.13], [9.375, 1.791, 17.883], [7.304, 5.572, 23.865], [9.056, 6.87, 23.487], [3.804, 2.762, 23.907], [3.807, 4.206, 22.382], [2.054, 0.367, 21.895], [5.575, 7.203, 18.418], [3.807, 5.572, 23.856], [3.803, 6.943, 20.158], [6.657, 10.03, 13.137], [2.557, 4.852, 13.982], [0.568, 9.768, 12.413], [0.371, 6.848, 19.848], [0.722, 4.558, 12.218], [5.291, 3.832, 12.377], [8.92, 9.744, 18.009], [8.156, 2.7, 15.534], [0.354, 8.52, 14.085], [5.467, 9.729, 18.311], [9.07, 0.485, 15.695], [7.603, 3.17, 17.746], [0.541, 7.581, 16.284], [0.142, 8.338, 18.294], [3.712, 3.191, 18.064], [5.578, 5.642, 15.759], [3.396, 5.51, 15.968], [7.132, 1.728, 19.33], [2.389, 1.761, 14.968], [6.849, 4.617, 14.275]]}, "structure_after_r2SCAN": {"cell_angstrom": [10.5, 10.5, 29.0], "elements": "O O Si O O O O Si O O O Si O O O Si O Si Si O O O O O O O Si O Si Si O O O Si O O Si O Si O Si O O O O Si O O Si O Si O O O O Si O O Si O O Si Si O O Si Si O Si Si O O O Hf O Hf O Hf Hf Hf Hf Hf O O O O O Hf O O O O O O O Hf O Hf O Hf O Hf O O Hf O Hf O Hf O O O Hf O O O O Hf O O O O O Hf O Hf Hf O O O Hf O Hf O O O O Hf O Hf O O O O O Y O O O Tb O O Tb O Tb Y O Tb Tb Tb O O O O", "tags": "01110110011110011111010011011001010100000110011000001100011110110000110111122212122222121112121122212221112212111122212212121121121111112222212111111111111111111111", "positions_angstrom": [[8.967, 6.445, 8.134], [0.647, 10.24, 15.545], [1.569, 3.195, 11.599], [4.742, 6.992, 9.559], [9.405, 0.626, 8.02], [6.615, 5.046, 11.149], [9.377, 4.68, 10.271], [9.169, 3.607, 6.265], [5.308, 5.463, 5.306], [4.492, 3.578, 14.542], [8.866, 6.188, 12.243], [7.389, 6.407, 11.467], [3.92, 8.011, 11.832], [7.286, 8.563, 7.897], [1.901, 3.538, 7.547], [3.965, 2.09, 14.86], [7.294, 0.49, 9.422], [2.05, 4.351, 8.9], [8.888, 0.093, 9.445], [3.074, 9.287, 9.65], [4.008, 9.13, 7.386], [3.65, 4.7, 9.138], [6.119, 5.39, 7.738], [0.86, 5.498, 8.807], [5.571, 9.327, 10.322], [8.938, 3.644, 12.871], [3.455, 10.267, 8.382], [9.349, 0.946, 13.493], [4.273, 8.369, 10.292], [6.698, 5.622, 6.187], [3.082, 10.198, 5.224], [6.779, 2.25, 13.195], [2.336, 0.606, 7.558], [10.277, 0.664, 12.215], [7.866, 4.524, 5.84], [0.864, 1.886, 12.085], [9.377, 0.523, 6.393], [7.292, 7.122, 5.831], [1.704, 3.716, 5.944], [3.676, 7.601, 5.091], [1.979, 0.696, 5.963], [1.903, 6.833, 13.981], [6.444, 7.277, 12.516], [3.804, 6.419, 7.271], [4.608, 0.813, 8.904], [5.901, 0.911, 12.852], [9.473, 0.759, 10.764], [8.884, 2.026, 5.94], [8.414, 7.812, 8.808], [9.402, 3.874, 7.85], [4.685, 5.792, 8.462], [0.396, 0.261, 5.815], [1.609, 3.288, 10.007], [4.535, 1.096, 13.698], [2.661, 4.949, 5.381], [9.754, 5.168, 8.755], [0.123, 4.007, 5.582], [3.027, 3.446, 12.201], [7.785, 3.31, 13.979], [4.329, 5.653, 12.958], [7.675, 7.277, 10.153], [7.172, 8.71, 6.263], [9.575, 4.754, 11.89], [5.546, 1.319, 11.281], [8.358, 9.813, 5.894], [4.127, 9.036, 5.77], [3.829, 6.07, 5.688], [2.122, 2.226, 5.387], [4.81, 7.18, 12.889], [5.792, 0.374, 9.954], [5.762, 9.239, 5.597], [9.347, 9.007, 9.345], [3.833, 1.71, 19.378], [6.894, 8.66, 14.526], [1.794, 4.467, 18.056], [3.743, 9.533, 22.174], [0.242, 5.652, 23.654], [1.99, 1.697, 23.278], [2.294, 0.37, 16.333], [7.238, 4.289, 22.184], [5.378, 5.693, 19.529], [1.991, 6.949, 23.282], [8.981, 5.699, 21.703], [7.243, 8.097, 23.709], [8.979, 0.449, 21.691], [0.241, 8.095, 23.705], [0.154, 9.827, 19.988], [0.241, 4.286, 22.18], [7.28, 9.817, 20.028], [8.793, 8.771, 14.399], [8.436, 7.334, 18.561], [5.494, 8.419, 21.894], [4.89, 7.661, 14.425], [1.99, 5.698, 21.699], [0.248, 4.458, 20.097], [2.464, 7.305, 15.88], [7.238, 2.844, 23.707], [7.24, 9.535, 22.175], [8.987, 3.173, 21.891], [9.082, 5.796, 19.586], [8.99, 8.419, 21.89], [0.24, 9.534, 22.176], [7.235, 0.402, 23.649], [0.237, 1.824, 19.908], [7.097, 8.629, 17.657], [3.334, 9.085, 16.218], [8.986, 1.698, 23.277], [5.489, 3.172, 21.893], [3.818, 8.498, 18.555], [5.492, 5.701, 21.701], [5.601, 4.5, 17.666], [3.71, 9.778, 20.117], [0.248, 3.187, 18.448], [4.294, 1.595, 16.381], [3.742, 0.399, 23.648], [1.992, 3.17, 21.888], [0.241, 2.842, 23.7], [8.976, 0.541, 19.458], [5.488, 0.45, 21.689], [3.741, 8.094, 23.705], [7.216, 4.852, 19.978], [1.991, 8.419, 21.89], [2.046, 9.826, 18.174], [5.492, 6.948, 23.287], [7.009, 9.967, 15.982], [5.539, 0.588, 19.625], [5.489, 1.695, 23.278], [6.946, 7.319, 16.093], [3.793, 4.472, 19.893], [0.233, 0.402, 23.647], [1.961, 0.692, 19.623], [9.211, 4.517, 18.012], [2.025, 5.859, 19.556], [1.741, 1.827, 17.756], [2.341, 7.171, 17.955], [9.311, 1.845, 17.744], [7.238, 5.652, 23.665], [8.99, 6.95, 23.286], [3.738, 2.842, 23.707], [3.741, 4.286, 22.181], [1.988, 0.447, 21.695], [5.541, 7.283, 18.293], [3.741, 5.652, 23.656], [3.735, 7.01, 19.982], [6.532, 10.005, 13.044], [2.519, 4.768, 13.964], [0.563, 9.78, 12.291], [0.315, 6.915, 19.662], [0.701, 4.546, 12.185], [5.279, 3.805, 12.267], [8.883, 9.811, 17.815], [8.132, 2.717, 15.44], [0.298, 8.461, 13.918], [5.398, 9.803, 18.124], [9.024, 0.498, 15.595], [7.535, 3.235, 17.613], [0.55, 7.6, 16.091], [0.113, 8.397, 18.093], [3.627, 3.292, 17.832], [5.554, 5.618, 15.6], [3.357, 5.496, 15.907], [7.073, 1.783, 19.166], [2.342, 2.035, 14.918], [6.861, 4.629, 14.104]]}, "notes_on_the_results": {"known_limit": "Where our DFT code holds a lanthanide's 4f shell in the core, it uses pslibrary's PAW files with an added f projector. That projector was set by agreement with VASP, so a repeat in VASP isn't wholly independent. "}, "run_times": ["melt and quench of 2 cells with the learned potential PET-MAD, 64 runs (164 atoms): 2,499 to 4,549 s each on 4 vCPUs (AMD EPYC, Intel Xeon).", "r²SCAN relaxation in our DFT code, 127 runs (164 atoms): 147 to 1,082 s each on 16 vCPUs (AMD EPYC, Intel Xeon).", "HSE06 single point in our DFT code, 4 runs (164 atoms): 562 to 1,181 s each on 16 vCPUs (AMD EPYC, Intel Xeon)."]}